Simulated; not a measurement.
{"formula": "Li5NpO6", "space_group": "C2/m", "property": "Mössbauer parameters", "of": {"nucleus": "237Np"}, "method": {"name": "r²SCAN", "program": "dft", "known_error": "In our tests its isomer shifts missed 6 measured ones by 6 mm/s on average, of a range of 92."}, "notes": ["The parameters are for atoms at rest. They are calculated with harder PAW data than usual. Velocities are for the γ ray of 59.54 keV. The coupling is eQVzz, for the ground level's tabulated quadrupole moment Q of +3886 mb (Stone, IAEA, INDC(NDS)-0833, 2021).", "The isomer shift is against NpAl₂, from the density at the nucleus by a straight line that is fitted to the measured shifts of 6 sites. So few sites, of which only one is in a metal, make the known error itself unsure. The one of Np(VI) was missed by 16 mm/s when it was left out of the fit. We haven't compared this nucleus's calculated couplings with measured ones.", "Spin–orbit coupling is left out, which can move the gradients at and beside Np. In our tests it moved some heavy elements' by next to nothing, and Bi's in Bi₂Se₃ by over half.", "The remaining notes are on the crystal's structure and ground state.", "Where empty 5f levels set the gap, that in r²SCAN can be far narrower than a hybrid functional's, and we haven't tested it against measurement.", "With spin–orbit coupling a gap in r²SCAN is usually too narrow, so it needn't be nearer the real one than the gap without."], "structure": {"cell": {"a": 5.183, "b": 9.032, "c": 5.132, "beta": 109.04}, "sites": [["Li", "2a", 0, 0, 0], ["Li", "4g", 0, 0.3145, 0], ["Li", "4h", 0, 0.1675, 0.5], ["Np", "2d", 0, 0.5, 0.5], ["O", "4i", 0.2612, 0, 0.7307], ["O", "8j", 0.2379, 0.3416, 0.7425]], "relaxed_in": "r²SCAN", "starting_structure": "a calculated one from the Alexandria database"}, "values": {"sites": {"Np": {"isomer_shift_mm_per_s": -85, "quadrupole_coupling_mm_per_s": 36.76, "Vzz_1e21_V_per_m2": 18.8, "asymmetry": 0.24, "Vzz_axis": "towards a neighbouring O"}}}, "ground_state": {"method": "r²SCAN", "program": "dft", "energy_above_hull_meV_per_atom": 0, "magnetic_order": "none"}, "run_times": {"this_property": ["r²SCAN single point with electric field gradients (12 atoms, 320 k-points, 800 eV cutoff): 68 s on 4 vCPUs (Intel Xeon)."]}}